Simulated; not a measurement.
{"formula": "FrFeF6", "space_group": "R-3m", "property": "refractive index and optical absorption", "method": {"name": "r²SCAN+U by independent particles, moved to HSE06's gap, without excitons, local fields, phonons or spin–orbit coupling", "program": "dft", "known_error": "We have no test on magnets, and in our tests on 54 other crystals with direct gaps over 1.2 eV, it missed the refractive index measured below the gap by 3% on average."}, "notes": ["In a magnet one shift for all transitions is crude, and those within an ion's own shell, which colour many such crystals, are missing.", "Spin–orbit coupling, which is left out, narrows the band gap by an estimated 0.11 eV, and may move the onsets by as much.", "The onsets share the error of HSE06's gap. In our tests on 44 magnetic insulators of 3d metals, HSE06 missed the measured gap, mostly an edge of absorption, by 0.7 eV on average, and was usually too wide.", "The remaining notes are on the crystal's structure and ground state.", "Nearly all the compounds of Fr from which the hull is built are copies of like elements' compounds, so a missing competing phase is likelier than usual.", "In our tests on five chlorides and bromides, the gap in r²SCAN with a U was up to 1.5 eV too narrow. We have tested no fluoride, whose gap may be several eV too narrow.", "With spin–orbit coupling a gap in r²SCAN+U is usually too narrow, so it needn't be nearer the real one than the gap without.", "r²SCAN+U can choose the wrong magnetic order, or give one to a crystal that really has none."], "structure": {"cell": {"a": 7.926, "c": 8.006}, "sites": [["Fr", "3a", 0, 0, 0], ["Fe", "3b", 0, 0, 0.5], ["F", "18h", 0.1041, 0.8959, 0.6276]], "relaxed_in": "r²SCAN+U (U = 2.5 eV on Fe)", "starting_structure": "a guess, made by putting other elements into another crystal's structure, with its cell estimated from like compounds, by learned potentials and a fit to DFT's volumes"}, "values": {"refractive_index_at_long_wavelengths": 1.7, "electronic_permittivity": 2.9, "refractive_index_at_589_nm": 1.76, "refractive_index_at_589_nm_by_polarisation": {"across c": 1.76, "along c": 1.75}, "birefringence_at_long_wavelengths": 0.008, "birefringence_at_589_nm": 0.01, "abbe_number": 17, "onset_of_direct_absorption_at_1_per_μm_eV": 4.11, "onset_above_band_gap_eV": 0.06, "onset_of_direct_absorption_at_10_per_μm_eV": 4.6, "direct_absorption_at_589_nm_per_μm": 0, "efficiency_of_an_ideal_solar_cell_0.5_μm_thick_by_direct_absorption_percent": 0.0}, "ground_state": {"method": "r²SCAN+U", "program": "dft", "energy_above_hull_meV_per_atom": 0, "magnetic_order": "antiferromagnetic"}, "notes_on_the_results": {"notes": ["Every transition is moved up by 1.42 eV, which makes the least direct gap 4.05 eV, as in HSE06. That is also its band gap.", "The transition across r²SCAN+U's least direct gap is forbidden or nearly so: its Kane energy 2|p|²/m is under 0.01 eV. The first transition at that point whose mean Kane energy is 1 eV or more lies 2.41 eV higher.", "The polarisations' onsets lie close together: their spread, from where one reaches 1 per μm to where all do, is 0.03 eV.", "Up to 11 eV, the mean ε₂, smoothed by 0.1 eV, has peaks of 7.8 at 5.0 eV, 5.2 at 6.6 eV, 1.2 at 7.8 eV and 2.4 at 8.4 eV."]}, "run_times": {"this_property": ["HSE06 single point with band energies (16 atoms, 3×3×3 k-mesh, bands at 4 k-points, spin-polarised): 26 s on 32 vCPUs (Intel Xeon).", "r²SCAN+U single point with independent-particle optics, 2 runs (16 atoms, 175 k-points, spin-polarised): 25 s (1 k-point for the optics, 39 empty bands) and 3.4 min (68 empty bands, k·p interpolation between the k-points) on 16 vCPUs (AMD EPYC).", "Together these used 74 vCPU-minutes."]}}